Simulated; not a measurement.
{"series": "Al0.75Sc0.25N with 4 X on cation sites and 4 O on anion sites, in a cell of 48 formula units, stress-free", "what_changes": "the element X", "about": "These values are gathered from the members' own records, and the series may have further members that aren't given here. A pair of members is compared in the methods that have both. The methods disagree on it if two put it in opposite orders, each by more than any stated margin, and it's otherwise too close to tell if one is within that margin. Signs are counted likewise. A percentage is null where the mean size is within the margin. Agreement between methods doesn't show that they're right.", "quantities": [{"quantity": "the rock salt phase's energy over the wurtzite phase's, in meV per formula unit", "methods_and_checks": ["DFT, from structures that the learned potential PET-MAD proposed. Each semilocal functional has its own relaxations, and any other method is a single point on those of r²SCAN+rVV10. Rock salt's cations are always quasi-random. The nearest checks against measurements follow, for r²SCAN+rVV10. The dopant's share past which rock salt is lower than wurtzite, against where it first appears in films: 33% off on 4 values (mark 25%). This missed our marks. It's 49% against 35 to 40% in AlScN, 37% against 58% in ZnMgO, and 19% against 30% in AlCrN."], "members": [{"member": "Zn", "r²SCAN+rVV10": 178.9, "r²SCAN": 224.1, "PBEsol": 106.5, "LDA": 85.2, "HSE06": 191.4}, {"member": "Be", "r²SCAN+rVV10": 162.1, "r²SCAN": 204.3, "PBEsol": 86.2, "LDA": 64.1, "HSE06": 169.6}], "agreement": {"margin": 2.0, "all methods": {"on_each_member's_sign": {"agree": 2, "disagree": 0}, "on_each_pair's_order": {"agree": 1, "disagree": 0}}, "r²SCAN against r²SCAN+rVV10": {"on_each_member's_sign": {"agree": 2, "disagree": 0}, "on_each_pair's_order": {"agree": 1, "disagree": 0}, "mean_difference": 43.7, "mean_absolute_difference_as_percent_of_the_mean_size": 25.6, "mean_absolute_difference_in_changes_between_members_as_percent_of_their_mean_size": 17.9}, "PBEsol against r²SCAN+rVV10": {"on_each_member's_sign": {"agree": 2, "disagree": 0}, "on_each_pair's_order": {"agree": 1, "disagree": 0}, "mean_difference": -74.2, "mean_absolute_difference_as_percent_of_the_mean_size": 43.5, "mean_absolute_difference_in_changes_between_members_as_percent_of_their_mean_size": 20.8}, "LDA against r²SCAN+rVV10": {"on_each_member's_sign": {"agree": 2, "disagree": 0}, "on_each_pair's_order": {"agree": 1, "disagree": 0}, "mean_difference": -95.8, "mean_absolute_difference_as_percent_of_the_mean_size": 56.2, "mean_absolute_difference_in_changes_between_members_as_percent_of_their_mean_size": 25.6}, "HSE06 against r²SCAN+rVV10": {"on_each_member's_sign": {"agree": 2, "disagree": 0}, "on_each_pair's_order": {"agree": 1, "disagree": 0}, "mean_difference": 10.0, "mean_absolute_difference_as_percent_of_the_mean_size": 5.9, "mean_absolute_difference_in_changes_between_members_as_percent_of_their_mean_size": 29.8}}}, {"quantity": "the wurtzite phase's gap, in eV", "methods_and_checks": ["DFT, from structures that the learned potential PET-MAD proposed. Each semilocal functional has its own relaxations, and any other method is a single point on those of r²SCAN+rVV10. The gap counts a defect's level. The nearest checks against measurements follow. The HSE06 gap, against AlScN, AlBN, AlYN and ZnMgO films: 12% off on 13 values (mark 10%); the changes are 39% off; 7 of 8 go the right way. This missed our marks."], "members": [{"member": "Zn", "r²SCAN+rVV10": 3.45, "r²SCAN": 3.48, "PBEsol": 3.04, "LDA": 2.98, "HSE06": 4.42}, {"member": "Be", "r²SCAN+rVV10": 3.87, "r²SCAN": 3.9, "PBEsol": 3.37, "LDA": 3.33, "HSE06": 4.77}], "agreement": {"margin": 0.03, "all methods": {"on_each_member's_sign": {"agree": 2, "disagree": 0}, "on_each_pair's_order": {"agree": 1, "disagree": 0}}, "r²SCAN against r²SCAN+rVV10": {"on_each_member's_sign": {"agree": 2, "disagree": 0}, "on_each_pair's_order": {"agree": 1, "disagree": 0}, "mean_difference": 0.03, "mean_absolute_difference_as_percent_of_the_mean_size": 0.8, "mean_absolute_difference_in_changes_between_members_as_percent_of_their_mean_size": 0.0}, "PBEsol against r²SCAN+rVV10": {"on_each_member's_sign": {"agree": 2, "disagree": 0}, "on_each_pair's_order": {"agree": 1, "disagree": 0}, "mean_difference": -0.455, "mean_absolute_difference_as_percent_of_the_mean_size": 12.4, "mean_absolute_difference_in_changes_between_members_as_percent_of_their_mean_size": 21.4}, "LDA against r²SCAN+rVV10": {"on_each_member's_sign": {"agree": 2, "disagree": 0}, "on_each_pair's_order": {"agree": 1, "disagree": 0}, "mean_difference": -0.505, "mean_absolute_difference_as_percent_of_the_mean_size": 13.8, "mean_absolute_difference_in_changes_between_members_as_percent_of_their_mean_size": 16.7}, "HSE06 against r²SCAN+rVV10": {"on_each_member's_sign": {"agree": 2, "disagree": 0}, "on_each_pair's_order": {"agree": 1, "disagree": 0}, "mean_difference": 0.935, "mean_absolute_difference_as_percent_of_the_mean_size": 25.5, "mean_absolute_difference_in_changes_between_members_as_percent_of_their_mean_size": 16.7}}}, {"quantity": "the barrier to uniform reversal by the layered hexagonal structure, in meV per formula unit", "methods_and_checks": ["DFT, from structures that the learned potential PET-MAD proposed. Each semilocal functional has its own relaxations, and any other method is a single point on those of r²SCAN+rVV10. A barrier is its top over the starting state, so it leaves out the larger climb from any lower structure on the way. Barriers have no measured values. The nearest checks against measurements follow, for r²SCAN+rVV10. The steepest slope of a uniform reversal's energy against its polarisation, in stress-free cells, against alloy films' coercive fields: 4.0 times as large on 9 values (mark 50%). This missed our marks. In clamped AlScN it's 6 times. Films switch by nuclei and moving walls. That slope's relative changes, against those of coercive fields: the changes are 39% off; 12 of 14 go the right way. This met our marks."], "members": [{"member": "Zn", "r²SCAN+rVV10": 134.4, "r²SCAN": 143.9, "PBEsol": 103.0, "LDA": 97.4, "HSE06": 134.4}, {"member": "Be", "r²SCAN+rVV10": 117.5, "r²SCAN": 128.7, "PBEsol": 83.5, "LDA": 75.3, "HSE06": 119.6}], "agreement": {"margin": 2.0, "all methods": {"on_each_member's_sign": {"agree": 2, "disagree": 0}, "on_each_pair's_order": {"agree": 1, "disagree": 0}}, "r²SCAN against r²SCAN+rVV10": {"on_each_member's_sign": {"agree": 2, "disagree": 0}, "on_each_pair's_order": {"agree": 1, "disagree": 0}, "mean_difference": 10.3, "mean_absolute_difference_as_percent_of_the_mean_size": 8.2, "mean_absolute_difference_in_changes_between_members_as_percent_of_their_mean_size": 10.1}, "PBEsol against r²SCAN+rVV10": {"on_each_member's_sign": {"agree": 2, "disagree": 0}, "on_each_pair's_order": {"agree": 1, "disagree": 0}, "mean_difference": -32.7, "mean_absolute_difference_as_percent_of_the_mean_size": 26.0, "mean_absolute_difference_in_changes_between_members_as_percent_of_their_mean_size": 15.4}, "LDA against r²SCAN+rVV10": {"on_each_member's_sign": {"agree": 2, "disagree": 0}, "on_each_pair's_order": {"agree": 1, "disagree": 0}, "mean_difference": -39.6, "mean_absolute_difference_as_percent_of_the_mean_size": 31.4, "mean_absolute_difference_in_changes_between_members_as_percent_of_their_mean_size": 30.8}, "HSE06 against r²SCAN+rVV10": {"on_each_member's_sign": {"agree": 2, "disagree": 0}, "on_each_pair's_order": {"agree": 1, "disagree": 0}, "mean_difference": 1.05, "mean_absolute_difference_as_percent_of_the_mean_size": 0.8, "mean_absolute_difference_in_changes_between_members_as_percent_of_their_mean_size": 12.4}}}, {"quantity": "the barrier on the lowest free path found, in meV per formula unit", "methods_and_checks": ["DFT, from structures that the learned potential PET-MAD proposed. Each semilocal functional has its own relaxations, and any other method is a single point on those of r²SCAN+rVV10. A barrier is its top over the starting state, so it leaves out the larger climb from any lower structure on the way. On a free path the rows of atoms needn't reverse in step, so its barrier depends on the cell's size. The main method is r²SCAN+rVV10. The other methods have only the saddle that is highest in the main one. Barriers have no measured values. The nearest checks against measurements follow, for r²SCAN+rVV10. The steepest slope of a uniform reversal's energy against its polarisation, in stress-free cells, against alloy films' coercive fields: 4.0 times as large on 9 values (mark 50%). This missed our marks. In clamped AlScN it's 6 times. Films switch by nuclei and moving walls. That slope's relative changes, against those of coercive fields: the changes are 39% off; 12 of 14 go the right way. This met our marks."], "members": [{"member": "Zn", "r²SCAN+rVV10": 82.0, "r²SCAN": 79.0, "PBEsol": 76.9, "LDA": 80.0, "HSE06": 77.4}, {"member": "Be", "r²SCAN+rVV10": 65.6, "r²SCAN": 64.6, "PBEsol": 61.0, "LDA": 61.2, "HSE06": 63.6}], "agreement": {"margin": 2.0, "all methods": {"on_each_member's_sign": {"agree": 2, "disagree": 0}, "on_each_pair's_order": {"agree": 1, "disagree": 0}}, "r²SCAN against r²SCAN+rVV10": {"on_each_member's_sign": {"agree": 2, "disagree": 0}, "on_each_pair's_order": {"agree": 1, "disagree": 0}, "mean_difference": -2.0, "mean_absolute_difference_as_percent_of_the_mean_size": 2.7, "mean_absolute_difference_in_changes_between_members_as_percent_of_their_mean_size": 12.2}, "PBEsol against r²SCAN+rVV10": {"on_each_member's_sign": {"agree": 2, "disagree": 0}, "on_each_pair's_order": {"agree": 1, "disagree": 0}, "mean_difference": -4.85, "mean_absolute_difference_as_percent_of_the_mean_size": 6.6, "mean_absolute_difference_in_changes_between_members_as_percent_of_their_mean_size": 3.0}, "LDA against r²SCAN+rVV10": {"on_each_member's_sign": {"agree": 2, "disagree": 0}, "on_each_pair's_order": {"agree": 1, "disagree": 0}, "mean_difference": -3.2, "mean_absolute_difference_as_percent_of_the_mean_size": 4.3, "mean_absolute_difference_in_changes_between_members_as_percent_of_their_mean_size": 14.6}, "HSE06 against r²SCAN+rVV10": {"on_each_member's_sign": {"agree": 2, "disagree": 0}, "on_each_pair's_order": {"agree": 1, "disagree": 0}, "mean_difference": -3.3, "mean_absolute_difference_as_percent_of_the_mean_size": 4.5, "mean_absolute_difference_in_changes_between_members_as_percent_of_their_mean_size": 15.9}}}, {"quantity": "the polarisation that reverses by the layered hexagonal structure, in μC/cm²", "methods_and_checks": ["DFT, from structures that the learned potential PET-MAD proposed. Each semilocal functional has its own relaxations, and any other method is a single point on those of r²SCAN+rVV10. The nearest checks against measurements follow, for r²SCAN+rVV10. The polarisation, against the remanent one of AlScN, AlBN, AlYN, AlGdN, GaScN and ZnMgO films: 7% off on 15 values (mark 10%); the changes are 37% off; 6 of 6 go the right way. This met our marks."], "members": [{"member": "Zn", "r²SCAN+rVV10": 113.3, "r²SCAN": 113.6, "PBEsol": 112.4, "LDA": 113.3}, {"member": "Be", "r²SCAN+rVV10": 114.2, "r²SCAN": 114.7, "PBEsol": 112.7, "LDA": 113.4}], "agreement": {"margin": 0.3, "all methods": {"on_each_member's_sign": {"agree": 2, "disagree": 0}, "on_each_pair's_order": {"agree": 0, "disagree": 0, "too_close_to_tell": 1}}, "r²SCAN against r²SCAN+rVV10": {"on_each_member's_sign": {"agree": 2, "disagree": 0}, "on_each_pair's_order": {"agree": 1, "disagree": 0}, "mean_difference": 0.4, "mean_absolute_difference_as_percent_of_the_mean_size": 0.4, "mean_absolute_difference_in_changes_between_members_as_percent_of_their_mean_size": 22.2}, "PBEsol against r²SCAN+rVV10": {"on_each_member's_sign": {"agree": 2, "disagree": 0}, "on_each_pair's_order": {"agree": 0, "disagree": 0, "too_close_to_tell": 1}, "mean_difference": -1.2, "mean_absolute_difference_as_percent_of_the_mean_size": 1.1, "mean_absolute_difference_in_changes_between_members_as_percent_of_their_mean_size": 66.7}, "LDA against r²SCAN+rVV10": {"on_each_member's_sign": {"agree": 2, "disagree": 0}, "on_each_pair's_order": {"agree": 0, "disagree": 0, "too_close_to_tell": 1}, "mean_difference": -0.4, "mean_absolute_difference_as_percent_of_the_mean_size": 0.4, "mean_absolute_difference_in_changes_between_members_as_percent_of_their_mean_size": 88.9}}}]}